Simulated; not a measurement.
{"formula": "La2YRu", "space_group": "Pnma", "property": "relaxed structure and formation energy", "method": {"name": "r²SCAN", "program": "dft", "known_error": "On alloys and other crystals with few anions or none in our tests, it missed measured formation enthalpies by 0.05 eV per atom and volumes by 1.5% on average. Its competing phases and elements may have used any of our builds. Put on one zero, their energies agreed within 0.13 meV per atom in nine of ten, but about one magnetic run in fifty ended in another state."}, "notes": ["A learned potential took the relaxation's first steps, and DFT finished it. No distortion of lower symmetry was looked for, except any that an order of spins or orbitals brings, so the crystal may be unstable against one.", "The hull is built from a list of measured and predicted phases of these elements, in the same method. Most of those were relaxed by a learned potential and then loosely by DFT, which in a few left the potential's cell as it was.", "In our tests the cohesive energies of 22 transition metals missed by 0.4 eV per atom on average, and a compound carries its elements' errors in proportion.", "The states at the Fermi level are averaged over about 0.1 eV.", "The formation energy is relative to double hcp La, hcp Y (ferromagnetic in r²SCAN, unlike the real metal; the moments lower that metal by about 40 meV per Y atom) and hcp Ru.", "Our list of phases has no other structure of this formula, so none was compared."], "values": {"formation_energy_eV_per_atom": -0.233, "energy_above_hull_meV_per_atom": 50, "cohesive_energy_eV_per_atom": 4.8, "band_gap_eV": 0.0, "states_at_fermi_level_per_eV_per_atom": 0.98, "unenhanced_sommerfeld_coefficient_mJ_per_K2_per_mol_of_atoms": 2.32, "density_g_per_cm3": 6.58, "volume_Å3_per_atom": 29.5, "magnetic_order": "none", "dimensions_of_bonding": 3, "is_polar": false, "nearest_neighbours_Å": {"La–Ru": 2.8, "Y–Ru": 2.85}, "neighbours": {"La": "3 Ru (1 at 2.80, 1 at 2.99 and 1 at 3.57 Å, the nearest two 99° apart), 6 La at 3.60 to 3.80 Å and 5 Y at 3.68 to 3.91 Å", "Y": "2 Ru at 2.85 and 2.87 Å (142° apart) and 10 La at 3.68 to 3.91 Å", "Ru": "6 La (2 at 2.80, 2 at 2.99 and 2 at 3.57 Å) and 2 Y at 2.85 and 2.87 Å"}, "shortest_distances_of_other_pairs_Å": {"Y–Y": 3.87}, "lowest_mixture_of_other_formulas": [{"formula": "La4Ru", "space_group": "I4_1/amd", "share_of_atoms": 0.5, "formation_energy_eV_per_atom": -0.244, "structure_is_from": "Alexandria"}, {"formula": "Y5Ru2", "space_group": "C2/c", "share_of_atoms": 0.35, "formation_energy_eV_per_atom": -0.323, "structure_is_from": "the Materials Project"}, {"formula": "La2Ru", "space_group": "Pnma", "share_of_atoms": 0.15, "formation_energy_eV_per_atom": -0.319, "structure_is_from": "OQMD"}], "energy_above_that_mixture_meV_per_atom": 50}, "structure": {"cell": {"a": 7.331, "b": 10.037, "c": 6.415}, "sites": [["La", "8d", 0.172, 0.0705, 0.1715], ["Y", "4c", 0.0515, 0.25, 0.6522], ["Ru", "4c", 0.396, 0.25, 0.441]], "relaxed_in": "r²SCAN", "before_relaxation": {"source": "a calculated one from the Alexandria database", "space_group": "Pnma", "cell": {"a": 7.391, "b": 9.952, "c": 6.377}, "sites": [["La", "8d", 0.1741, 0.0681, 0.1701], ["Y", "4c", 0.0445, 0.25, 0.6506], ["Ru", "4c", 0.3874, 0.25, 0.4366]]}}, "notes_on_the_results": {"notes": ["No lower state came from starting with parallel or opposed spins."]}, "run_times": {"relaxation_and_ground_state": ["The learned potential PET-MAD, first guess at the structure, which DFT may not use (16 atoms): 13 s on 4 vCPUs (AMD EPYC).", "r²SCAN single point, 2 runs (16 atoms): 23 s (72 k-points, light settings) and 51 s (24 k-points, spin-polarised) on 4 vCPUs (Intel Xeon).", "r²SCAN single point, 11 runs (16 atoms): from 20 s (200 k-points) to 3.0 min (72 k-points, spin-polarised, light settings) on 16 vCPUs (Intel Xeon), summing to 9.7 min.", "r²SCAN relaxation (16 atoms, 90 k-points, 6 steps): 21 s on 16 vCPUs (Intel Xeon).", "r²SCAN single point with band energies (16 atoms, 96 k-points, bands at 110 k-points): 36 s on 16 vCPUs (Intel Xeon).", "Together these used 2.9 vCPU-hours."]}}